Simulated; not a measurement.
{"formula": "MgMnAu6", "space_group": "C2/m", "property": "Bader charges", "method": {"name": "r²SCAN, with Bader's analysis of the density", "program": "our DFT code", "known_error": "In our tests on over 100 crystals, our DFT code's and VASP's mean charges of an element differed by 0.01 e in the median, and by about 0.3 e at most, in perchlorates, where our DFT code's match a calculation with all the electrons."}, "notes": ["Sites are numbered by element in the order of the structure's list, and are given only where an element's atoms differ by 0.05 e or more.", "A Bader charge is not an oxidation state: in a salt it's usually smaller, and in an alloy it also counts how the atoms share the space.", "Our own script averages the atoms' charges, and gives any maximum of the density on a bond between two like atoms of a non-metal or metalloid to those atoms.", "Electrons between the atoms, as in an electride, count as an atom's unless the density has a maximum there.", "The values leave out spin–orbit coupling.", "The remaining notes are on the crystal's structure and ground state.", "r²SCAN can give a metal moments that are too large, or that the real one lacks, and can choose the wrong order."], "values": {"mean_charges_e": {"Mg": 1.65, "Mn": 1.08, "Au": -0.46}, "charges_of_unlike_sites_e": {"Au1": -0.5, "Au2": -0.4, "Au3": -0.46}, "mean_basin_volumes_Å3": {"Mg": 5.6, "Mn": 11.2, "Au": 20.0}}, "structure": {"cell": {"a": 9.204, "b": 4.069, "c": 8.168, "beta": 116.36}, "sites": [["Mg", "2a", 0, 0, 0], ["Mn", "2c", 0, 0, 0.5], ["Au", "4i", 0.2501, 0, 0.8734], ["Au", "4i", 0.2509, 0, 0.377], ["Au", "4i", 0.4985, 0, 0.2503]], "relaxed_in": "r²SCAN", "starting_structure": "a calculated one from the Alexandria database"}, "ground_state": {"method": "r²SCAN", "program": "our DFT code", "energy_above_hull_meV_per_atom": 12, "magnetic_order": "antiferromagnetic"}, "run_times": {"this_property": ["Our DFT code, r²SCAN single point with Bader charges (16 atoms, 384 k-points, spin-polarised): 66 s on 16 vCPUs (AMD EPYC)."]}}